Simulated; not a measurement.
{"formula": "AgRhS2", "space_group": "P2_1/m", "property": "electric field gradients and quadrupole couplings", "method": {"name": "r²SCAN", "program": "dft", "known_error": "In our tests on 74 crystals, 83 quadrupole couplings of various elements lay typically 10% from the measured ones, and within 25% four times in five, though small ones can be far off."}, "notes": ["The gradients are for atoms at rest. Vzz is the tensor's principal value of largest size. A coupling is the size of eQVzz/h, for the isotope's tabulated quadrupole moment Q (Stone, IAEA, INDC(NDS)-0833, 2021). A site's number counts its element's sites in the structure's order.", "The remaining notes are on the crystal's structure and ground state.", "r²SCAN puts Cu's and Ag's filled d levels too high, so such a compound's gap is typically 0.6 to 1.1 eV too narrow, and can close."], "structure": {"cell": {"a": 6.127, "b": 3.534, "c": 7.43, "beta": 105.97}, "sites": [["Ag", "2e", 0.2211, 0.25, 0.001], ["Rh", "2e", 0.7501, 0.25, 0.4971], ["S", "2e", 0.1362, 0.25, 0.6691], ["S", "2e", 0.3576, 0.25, 0.333]], "relaxed_in": "r²SCAN", "starting_structure": "a calculated one from the Open Quantum Materials Database"}, "values": {"sites": {"Ag": {"Vzz_1e21_V_per_m2": -20.5, "asymmetry": 0.02}, "Rh": {"Vzz_1e21_V_per_m2": 4.98, "asymmetry": 0.02}, "S1": {"Vzz_1e21_V_per_m2": 1.92, "asymmetry": 0.36, "Vzz_axis": "towards a neighbouring Ag", "isotope": "33S", "quadrupole_coupling_size_MHz": 3.22, "highest_NQR_line_MHz": 1.65}, "S2": {"Vzz_1e21_V_per_m2": 1.84, "asymmetry": 0.3, "Vzz_axis": "towards a neighbouring Ag", "isotope": "33S", "quadrupole_coupling_size_MHz": 3.09, "highest_NQR_line_MHz": 1.57}}}, "ground_state": {"method": "r²SCAN", "program": "dft", "energy_above_hull_meV_per_atom": 0, "magnetic_order": "none"}, "notes_on_the_results": {"notes": ["By Löwdin's projections, S1's p orbital along the axis of Vzz holds 1.52 electrons, and the two across it 1.51 each on average; S2's p orbital along the axis of Vzz holds 1.52 electrons, and the two across it 1.52 each on average. These counts move charge from anions to cations, so they compare only between sites with like neighbours, and to about 0.03 electron. In our tests an imbalance of under 0.2 electron followed the gradient poorly."]}, "run_times": {"this_property": ["r²SCAN single point with electric field gradients (8 atoms, 240 k-points): 16 s on 4 vCPUs (AMD EPYC).", "r²SCAN single point (8 atoms, 240 k-points): 18 s on 4 vCPUs (AMD EPYC).", "Together these used 2.3 vCPU-minutes."]}}